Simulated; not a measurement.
{"formula": "Pd2CuAl", "space_group": "I4/mmm", "property": "relaxed structure and formation energy", "method": {"name": "r²SCAN", "program": "dft", "known_error": "On alloys and other crystals with few anions or none in our tests, it missed measured formation enthalpies by 0.05 eV per atom and volumes by 1.5% on average. Its competing phases and elements may have used one too. Put on one zero, their energies agreed within 0.13 meV per atom in nine of ten, but about one magnetic run in fifty ended in another state."}, "notes": ["A learned potential took the relaxation's first steps, and DFT finished it. No distortion of lower symmetry was looked for, except any that an order of spins or orbitals brings, so the crystal may be unstable against one.", "The hull is built from a list of measured and predicted phases of these elements, in the same method. Most of those were relaxed by a learned potential and then loosely by DFT, which in a few left the potential's cell as it was.", "In our tests the cohesive energies of 22 transition metals missed by 0.4 eV per atom on average, and a compound carries its elements' errors in proportion.", "The states at the Fermi level are averaged over about 0.1 eV.", "The formation energy is relative to fcc Pd (ferromagnetic in r²SCAN, unlike the real metal; the moments lower it by about 10 meV per atom), fcc Cu and fcc Al."], "values": {"formation_energy_eV_per_atom": -0.64, "energy_above_hull_meV_per_atom": 0, "cohesive_energy_eV_per_atom": 4.56, "band_gap_eV": 0.0, "states_at_fermi_level_per_eV_per_atom": 0.23, "unenhanced_sommerfeld_coefficient_mJ_per_K2_per_mol_of_atoms": 0.54, "density_g_per_cm3": 9.28, "volume_Å3_per_atom": 13.57, "magnetic_order": "none", "dimensions_of_bonding": 3, "is_polar": false, "nearest_neighbours_Å": {"Pd–Al": 2.62, "Pd–Cu": 2.62}, "neighbours": {"Pd": "4 Cu at 2.62 Å, 4 Al at 2.62 Å and 4 Pd at 2.85 Å [cuboctahedron]", "Cu": "8 Pd at 2.62 Å and 4 Al at 2.85 Å [cuboctahedron]", "Al": "8 Pd at 2.62 Å and 4 Cu at 2.85 Å [cuboctahedron]"}, "lowest_mixture_of_other_formulas": [{"formula": "Pd2Al", "space_group": "Pnma", "share_of_atoms": 0.75, "formation_energy_eV_per_atom": -0.828, "structure_is_from": "the Materials Project"}, {"formula": "Cu", "share_of_atoms": 0.25}], "energy_above_that_mixture_meV_per_atom": -19}, "structure": {"cell": {"a": 4.025, "c": 6.701}, "sites": [["Pd", "4d", 0, 0.5, 0.25], ["Cu", "2a", 0, 0, 0], ["Al", "2b", 0, 0, 0.5]], "relaxed_in": "r²SCAN", "before_relaxation": {"source": "a calculated one from the Open Quantum Materials Database", "space_group": "I4/mmm", "cell": {"a": 4.05, "c": 6.809}, "sites": [["Pd", "4d", 0, 0.5, 0.25], ["Cu", "2a", 0, 0, 0], ["Al", "2b", 0, 0, 0.5]]}}, "notes_on_the_results": {"notes": ["Another structure of this formula, one from the Materials Project in space group Fm-3m, lies 13 meV per atom above the crystal.", "The relaxed crystal is itself among the listed phases, one from OQMD.", "No lower state came from starting with parallel spins."]}, "run_times": {"relaxation_and_ground_state": ["The learned potential PET-MAD, first guess at the structure, which DFT may not use (4 atoms): 11 s on 4 vCPUs (AMD EPYC).", "r²SCAN single point, 4 runs (4 atoms): from 4 s (576 k-points, light settings) to 10 s (576 k-points, spin-polarised, light settings) on 4 vCPUs (AMD EPYC), summing to 30 s.", "r²SCAN relaxation (4 atoms, 9×9×9 k-mesh, 6 steps): 8 s on 4 vCPUs (AMD EPYC).", "r²SCAN relaxation (4 atoms, 3,888 k-points, 7 steps): 12 s on 16 vCPUs (AMD EPYC).", "r²SCAN single point with band energies (4 atoms, 800 k-points, bands at 349 k-points): 15 s on 4 vCPUs (AMD EPYC).", "Together these used 7.5 vCPU-minutes."]}}